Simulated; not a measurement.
{"series": "Binding of L, with a charge of −1, to give Pb(II) with 1 × L, at a net charge of +1", "what_changes": "the ligand L", "about": "These values are gathered from the members' own records, and the series may have further members that aren't given here. A pair of members is compared in the methods that have both. The methods disagree on it if two put it in opposite orders, each by more than any stated margin, and it's otherwise too close to tell if one is within that margin. Signs are counted likewise. A percentage is null where the mean size is within the margin. Agreement between methods doesn't show that they're right.", "quantities": [{"quantity": "log₁₀ K of binding, with 12 outer waters", "methods_and_checks": ["Single points in def2-TZVPD and SMD water, with any CCSD(T) in a local approximation (DLPNO) and near its basis limit, on B3LYP-D4's structures and vibrations of the lowest forms that a learned potential proposed, at 25 °C. Any CCSD(T) has ωB97M-V's outer waters. All methods share their arrangements, which scatter by about 6 kJ/mol a solute, so small differences between members may be chance. Against 553 binding constants that were measured, or follow from measured constants, ωB97M-V's values with 12 outer waters were 2.5 powers of ten off on average (50% of their mean size), with a mean error of +1.8. The other methods' average misses were: PBE0-D3(BJ) 3.3, r²SCAN-D4 2.9, CCSD(T) 2.5 (on 131). Between like-charged cases that differ only in the ion or the ligand, the 2741 changes were off by 67% of their measured mean size, and 92% of the 1754 of a power of ten or more had the right sign. Within one oxidation state, the 2708 changes were off by 67% of their measured mean size, and 92% of the 1736 of a power of ten or more had the right sign. The check of ωB97M-V, whose marks were 2 powers of ten, 50% and 85%, was missed."], "members": [{"member": "1,2,4-triazole, as C₂H₂N₃⁻", "note": "[Pb(H₂O)₆]²⁺ + C₂H₂N₃⁻ ⇌ [Pb(C₂H₂N₃)(H₂O)₄]⁺ + 2 H₂O.", "ωB97M-V": 3.6, "PBE0-D3(BJ)": 3.9, "r²SCAN-D4": 3.2}, {"member": "5-aminotetrazolate, as CH₂N₅⁻", "note": "[Pb(H₂O)₆]²⁺ + CH₂N₅⁻ ⇌ [Pb(CH₂N₅)(H₂O)₄]⁺ + 2 H₂O.", "ωB97M-V": 2.2, "PBE0-D3(BJ)": 2.2, "r²SCAN-D4": 2.5}, {"member": "acetate, as C₂H₃O₂⁻", "note": "[Pb(H₂O)₆]²⁺ + C₂H₃O₂⁻ ⇌ [Pb(C₂H₃O₂)(H₂O)₃]⁺ + 3 H₂O.", "ωB97M-V": 2.5, "PBE0-D3(BJ)": 3.2, "r²SCAN-D4": 2.6}, {"member": "acetylacetonate, as C₅H₇O₂⁻", "note": "[Pb(H₂O)₆]²⁺ + C₅H₇O₂⁻ ⇌ [Pb(C₅H₇O₂)(H₂O)₃]⁺ + 3 H₂O.", "ωB97M-V": 7.7, "PBE0-D3(BJ)": 8.4, "r²SCAN-D4": 7.6}, {"member": "benzotriazole, as C₆H₄N₃⁻", "note": "[Pb(H₂O)₆]²⁺ + C₆H₄N₃⁻ ⇌ [Pb(C₆H₄N₃)(H₂O)₄]⁺ + 2 H₂O. Its record lists a doubt.", "ωB97M-V": 3.1, "PBE0-D3(BJ)": 3.6, "r²SCAN-D4": 3.0}, {"member": "bromide, as Br⁻", "note": "[Pb(H₂O)₆]²⁺ + Br⁻ ⇌ [PbBr(H₂O)₄]⁺ + 2 H₂O.", "ωB97M-V": -0.5, "PBE0-D3(BJ)": 1.1, "r²SCAN-D4": 0.0}, {"member": "chloride, as Cl⁻", "note": "[Pb(H₂O)₆]²⁺ + Cl⁻ ⇌ [PbCl(H₂O)₃]⁺ + 3 H₂O.", "ωB97M-V": 2.3, "PBE0-D3(BJ)": 3.3, "r²SCAN-D4": 3.1}, {"member": "fluoride, as F⁻", "note": "[Pb(H₂O)₆]²⁺ + F⁻ ⇌ [PbF(H₂O)₃]⁺ + 3 H₂O.", "ωB97M-V": 1.5, "PBE0-D3(BJ)": 1.9, "r²SCAN-D4": 1.6}, {"member": "glycinate, as C₂H₄NO₂⁻", "note": "[Pb(H₂O)₆]²⁺ + C₂H₄NO₂⁻ ⇌ [Pb(C₂H₄NO₂)(H₂O)₃]⁺ + 3 H₂O.", "ωB97M-V": 6.0, "PBE0-D3(BJ)": 5.6, "r²SCAN-D4": 4.9}, {"member": "imidazole, as C₃H₃N₂⁻", "note": "[Pb(H₂O)₆]²⁺ + C₃H₃N₂⁻ ⇌ [Pb(C₃H₄N₂)(OH)(H₂O)₂]⁺ + 3 H₂O.", "ωB97M-V": 10.9, "PBE0-D3(BJ)": 10.7, "r²SCAN-D4": 11.0}, {"member": "nitrate, as NO₃⁻", "note": "[Pb(H₂O)₆]²⁺ + NO₃⁻ ⇌ [Pb(NO₃)(H₂O)₄]⁺ + 2 H₂O.", "ωB97M-V": 0.7, "PBE0-D3(BJ)": -0.3, "r²SCAN-D4": 0.7}, {"member": "peroxide, as HO₂⁻", "note": "[Pb(H₂O)₆]²⁺ + HO₂⁻ ⇌ [Pb(HO₂)(H₂O)₅]⁺ + H₂O.", "ωB97M-V": 4.5, "PBE0-D3(BJ)": 3.2, "r²SCAN-D4": 4.2}, {"member": "phosphate, as H₂PO₄⁻", "note": "[Pb(H₂O)₆]²⁺ + H₂PO₄⁻ ⇌ [Pb(H₂PO₄)(H₂O)₄]⁺ + 2 H₂O.", "ωB97M-V": 1.9, "PBE0-D3(BJ)": 2.3, "r²SCAN-D4": 1.7}, {"member": "pyrazole, as C₃H₃N₂⁻", "note": "[Pb(H₂O)₆]²⁺ + C₃H₃N₂⁻ ⇌ [Pb(C₃H₄N₂)(OH)(H₂O)₂]⁺ + 3 H₂O.", "ωB97M-V": 8.4, "PBE0-D3(BJ)": 8.1, "r²SCAN-D4": 7.4}, {"member": "silicate, as H₃SiO₄⁻", "note": "[Pb(H₂O)₆]²⁺ + H₃SiO₄⁻ ⇌ [Pb(H₃SiO₄)(H₂O)₃]⁺ + 3 H₂O.", "ωB97M-V": 4.3, "PBE0-D3(BJ)": 4.8, "r²SCAN-D4": 3.9}], "agreement": {"margin": 0.5, "all methods": {"on_each_member's_sign": {"agree": 13, "disagree": 0, "too_close_to_tell": 2}, "on_each_pair's_order": {"agree": 86, "disagree": 2, "too_close_to_tell": 17}}, "PBE0-D3(BJ) against ωB97M-V": {"on_each_member's_sign": {"agree": 13, "disagree": 0, "too_close_to_tell": 2}, "on_each_pair's_order": {"agree": 88, "disagree": 2, "too_close_to_tell": 15}, "mean_difference": 0.193, "mean_absolute_difference_as_percent_of_the_mean_size": 15.5, "mean_absolute_difference_in_changes_between_members_as_percent_of_their_mean_size": 24.3}, "r²SCAN-D4 against ωB97M-V": {"on_each_member's_sign": {"agree": 14, "disagree": 0, "too_close_to_tell": 1}, "on_each_pair's_order": {"agree": 92, "disagree": 0, "too_close_to_tell": 13}, "mean_difference": -0.113, "mean_absolute_difference_as_percent_of_the_mean_size": 9.2, "mean_absolute_difference_in_changes_between_members_as_percent_of_their_mean_size": 16.0}}}, {"quantity": "log₁₀ K of binding, with no outer waters", "methods_and_checks": ["Single points in def2-TZVPD and SMD water, with any CCSD(T) in a local approximation (DLPNO) and near its basis limit, on B3LYP-D4's structures and vibrations of the lowest forms that a learned potential proposed, at 25 °C. Each species' form was chosen by ωB97M-V, allowing for outer waters, and so needn't be its lowest without them, or in another method. Against 553 binding constants that were measured, or follow from measured constants, ωB97M-V's values with no outer waters were 9.3 powers of ten off on average (185% of their mean size), with a mean error of +9.3. The other methods' average misses were: PBE0-D3(BJ) 10.0, r²SCAN-D4 10.1, LC-ωPBE-D3(BJ) 10.4, CCSD(T) 9.1 (on 188). Between like-charged cases that differ only in the ion or the ligand, the 2741 changes were off by 121% of their measured mean size, and 93% of the 1754 of a power of ten or more had the right sign. Within one oxidation state, the 2708 changes were off by 120% of their measured mean size, and 93% of the 1736 of a power of ten or more had the right sign. The check of ωB97M-V, whose marks were 2 powers of ten, 50% and 85%, was missed."]}, {"quantity": "the product's shortest bond from the centre to that ligand, in Å", "methods_and_checks": ["B3LYP-D4 in C-PCM water, with no outer waters. Each species' form was chosen by ωB97M-V, allowing for outer waters, and so needn't be its lowest without them, or in another method."], "members": [{"member": "1,2,4-triazole, as C₂H₂N₃⁻", "note": "In [Pb(C₂H₂N₃)(H₂O)₃]⁺.", "B3LYP-D4": 2.399}, {"member": "5-aminotetrazolate, as CH₂N₅⁻", "note": "In [Pb(CH₂N₅)(H₂O)₄]⁺.", "B3LYP-D4": 2.467}, {"member": "acetate, as C₂H₃O₂⁻", "note": "In [Pb(C₂H₃O₂)(H₂O)₃]⁺.", "B3LYP-D4": 2.439}, {"member": "acetylacetonate, as C₅H₇O₂⁻", "note": "In [Pb(C₅H₇O₂)(H₂O)₃]⁺.", "B3LYP-D4": 2.355}, {"member": "benzotriazole, as C₆H₄N₃⁻", "note": "In [Pb(C₆H₄N₃)(H₂O)₅]⁺.", "B3LYP-D4": 2.451}, {"member": "bromide, as Br⁻", "note": "In [PbBr(H₂O)₄]⁺.", "B3LYP-D4": 2.899}, {"member": "chloride, as Cl⁻", "note": "In [PbCl(H₂O)₃]⁺.", "B3LYP-D4": 2.64}, {"member": "fluoride, as F⁻", "note": "In [PbF(H₂O)₃]⁺.", "B3LYP-D4": 2.193}, {"member": "glycinate, as C₂H₄NO₂⁻", "note": "In [Pb(C₂H₄NO₂)(H₂O)₃]⁺.", "B3LYP-D4": 2.424}, {"member": "imidazole, as C₃H₃N₂⁻", "note": "In [Pb(C₃H₄N₂)(OH)(H₂O)₂]⁺.", "B3LYP-D4": 2.456}, {"member": "nitrate, as NO₃⁻", "note": "In [Pb(NO₃)(H₂O)₄]⁺.", "B3LYP-D4": 2.593}, {"member": "peroxide, as HO₂⁻", "note": "In [Pb(HO₂)(H₂O)₄]⁺.", "B3LYP-D4": 2.306}, {"member": "phosphate, as H₂PO₄⁻", "note": "In [Pb(H₂PO₄)(H₂O)₄]⁺.", "B3LYP-D4": 2.394}, {"member": "pyrazole, as C₃H₃N₂⁻", "note": "In [Pb(C₃H₄N₂)(OH)(H₂O)₂]⁺.", "B3LYP-D4": 2.475}, {"member": "silicate, as H₃SiO₄⁻", "note": "In [Pb(H₃SiO₄)(H₂O)₃]⁺.", "B3LYP-D4": 2.258}]}]}